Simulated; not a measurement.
{"conductor": "CuAl2 (θ phase)", "boundary": "(112)[1-10] symmetric tilt boundary", "disorientation_deg": 59, "guest": "N as an interstitial", "series": ["The resistance that guests add to the (112)[1-10] symmetric tilt boundary of CuAl2 (θ phase)", "The resistance that N adds to conductors' grain boundaries"], "method": "Landauer transmission at zero bias between two semi-infinite perfect crystals, from plane-wave PAW DFT in our DFT code, in r²SCAN, PBEsol and LAK (the meta-GGA of Lebeda, Aschebrock and Kümmel), all on one structure. The junction's potential comes from a slab of 276 atoms, with about 15 Å or more of each crystal, k-points that span 38 Å or more, a Gaussian smearing of 0.1 eV and no search for lower electronic states. Each crystal's potential comes from a bulk run of its own. The plane waves fade out smoothly around 510 eV in r²SCAN, 480 eV in PBEsol and 570 eV in LAK. The conductance per area, G, is averaged over the electrons' energies at 300 K, with the atoms at rest, and is summed over 446 inequivalent k-points in r²SCAN, which the program refined. With G₁ and G₂ the perfect crystals' ballistic conductances, the specific resistance is 1/G − (1/G₁ + 1/G₂)/2, a formula that takes the arriving electrons' directions to be randomised. 1 fΩ m² is 10⁻¹⁵ Ω m². Those sizes and methods are of the cell with 1.21 guests per nm². The clean boundary has the same cutoffs, in its own repeat.", "structure_found_by": "The clean boundary is flat, ordered and at 0 K. 14,672 trials on interatomic potentials, ranked by the learned potential PET-MAD, proposed its forms, at the crystal's own composition. r²SCAN relaxed the best in a periodic bicrystal, whose boundaries are about 12 Å apart, and this is the lowest that ended soundly, or the simplest that ties with it. It was then set between two perfect crystals at r²SCAN's lattice, which were held at the offset of that bicrystal's grains, and r²SCAN relaxed the 18 Å between them again, in a slab with about 7 Å or more of each. At 1.21 guests per nm², a learned potential proposed the guest's sites, r²SCAN relaxed 8 of them, and the lowest sound one was taken. Every cell was relaxed as a bicrystal with guests at one of its two boundaries, whose grains could part and slide, and then between perfect crystals as the clean one was. The guests are an ordered array, and not a random one. The dilute guest had no moment over 0.1 μB, so no cell has spin.", "tests": "On 15 ordered grain boundaries in 11 conductors, 25 Å of each crystal in the slab changed the resistance by at most 0.5%. Relaxing a region about 10 Å thicker around each of those boundaries changed its resistance by at most 2%. As a second code, SIESTA with TBtrans repeated 200 of our smaller ordered boundaries in PBEsol, on the same structures and by the same formula. Of those, 95 had a guest, and 183 were drawn at random. It gave no result on 2 more. Our DFT code's whole resistance differed from SIESTA's by a median 1.3%, and by at most 20%. In seven null tests, in which the guest was the host's own atom in a shaken supercell, the resistance came within 1.5% of the clean boundary's, and our margin for a real change is twice that. Without the refined run, what the guests add in the main method moved by a median 0.2% of the clean boundary's resistance, and by at most 3%, in 51 cells of 19 cases. A null test at copper's coherent twin was then 3.6% off, so without that run the margin is 7% at a boundary that reflects under a tenth.", "lab_check": "We found no usable measurement of what a known amount of an impurity adds to a boundary's resistance. On elemental metals' clean boundaries this method missed its lab check, as in earlier studies, since real polycrystals resisted up to several times as much.", "doubts": ["Some of these results are doubtful; see the notes after them."], "the_dilute_site": {"about": "In r²SCAN, PBEsol and RPBE, on r²SCAN's structures, scaled to each method's lattice, at a fixed length and at 0 K. A negative energy favours the boundary over the guest's lowest such site in the bulk. In 20 tests, twice the area moved such an energy by about 0.04 eV on average (3 to 6% of the mean size), and by 0.2 eV at most. The lab check above isn't of these energies.", "sort": "an added atom", "distance_from_the_boundary's_plane_A": 0.94, "segregation_energy_eV": {"r²SCAN": -0.07, "PBEsol": -0.13, "RPBE": -0.13}}, "by_coverage": [{"guests_per_nm2": 1.21, "guests'_spacing_along_their_rows_and_between_those_A": [9.8, 8.5], "doubts": ["Some of these results are doubtful; see the notes after them."], "results": {"r²SCAN": {"specific_resistance_fOhm_m2": 0.741, "conductance_per_fOhm_m2": 0.5728, "perfect_crystal's_ballistic_conductance_per_fOhm_m2": 0.995, "percent_of_channels_reflected": 42.4, "program's_estimate_of_the_k_sum's_error_in_the_conductance_percent": 0.9}, "PBEsol": {"specific_resistance_fOhm_m2": 0.658, "conductance_per_fOhm_m2": 0.6132, "perfect_crystal's_ballistic_conductance_per_fOhm_m2": 1.03, "percent_of_channels_reflected": 40.3, "program's_estimate_of_the_k_sum's_error_in_the_conductance_percent": 0.8}, "LAK": {"specific_resistance_fOhm_m2": 0.774, "conductance_per_fOhm_m2": 0.5554, "perfect_crystal's_ballistic_conductance_per_fOhm_m2": 0.974, "percent_of_channels_reflected": 43.0, "program's_estimate_of_the_k_sum's_error_in_the_conductance_percent": 0.9}}, "clean_boundary's_specific_resistance_fOhm_m2": {"r²SCAN": 0.588, "PBEsol": 0.516, "LAK": 0.612}, "added_resistance_fOhm_m2": {"r²SCAN": 0.153, "PBEsol": 0.142, "LAK": 0.162}, "added_as_percent_of_the_clean": {"r²SCAN": 26, "PBEsol": 28, "LAK": 26}, "agreement": "All 3 methods with a value have it raise the resistance, by 26% to 28%.", "in_r²SCAN": {"guest's_neighbours_within_1.25_times_its_shortest_bonds_A": {"Al": [1.84, 1.86, 1.89, 1.91]}, "widening_over_the_clean_boundary_A": 0.05, "grains'_slide_from_the_start_A": 0.06, "largest_change_in_a_distance_under_3.5_A_from_the_start_A": 0.11, "guest's_Bader_charge_e": "left out, as the program doubted its basins"}, "notes_on_the_results": {"doubts": ["In r²SCAN and PBEsol and LAK this cell or the clean one lacks the second, refined self-consistent run, so their difference is less sure."]}}], "the_boundary": {"about": "In r²SCAN, for the clean boundary in the periodic bicrystal. A bond joins unlike atoms within 3.2 Å. An atom is disturbed if its neighbours lie, as a root mean square, over a tenth of the shortest bond from their places in either grain. So small an energy is sensitive to the k-points. ", "lattice_constants_A": [6.001, 6.001, 4.8], "energy_J_m2": 0.232, "excess_volume_A3_per_A2": 0.06, "repeat's_area_A2": 82.8, "the_boundary's_plane_is": "no mirror or glide plane", "disturbed_atoms_per_nm2": 41.1, "net_bonds_missing_per_nm2": -7.3, "shortest_distances_A": {"bicrystal": {"Al–Al": 2.61, "Al–Cu": 2.39, "Cu–Cu": 2.39}, "bulk": {"Al–Al": 2.7, "Al–Cu": 2.56, "Cu–Cu": 2.4}}}, "structure_at_1.21_guests_per_nm2": {"guest's_place_among_the_atoms_between_counted_from_0": 56, "repeat_in_the_plane_A": [[8.4873, 4.8752, 0.0], [0.0, 9.7504, 0.0]], "lower_crystal": {"fills_the_heights_below_A": 3.464, "vectors_A": [[0.0, 4.8752, 0.0], [-8.4873, 0.0, 0.0], [4.2436, -1.1814, 2.089]], "atoms_A": [["Cu", 3.23, 9.706, 5.885], ["Cu", 3.23, 8.525, 7.974], ["Al", 1.108, 13.32, 6.551], ["Al", 5.351, 9.786, 7.309], ["Al", 4.0, 12.144, 5.885], ["Al", 2.459, 10.963, 7.974]]}, "atoms_between_A": [["Cu", 3.231, 6.014, 3.793], ["Al", 2.466, 8.455, 3.791], ["Cu", 3.231, 10.892, 3.796], ["Al", 2.459, 3.578, 3.791], ["Cu", 7.476, 6.023, 3.776], ["Al", 8.247, 8.455, 3.784], ["Cu", 7.478, 10.891, 3.78], ["Al", 8.246, 13.332, 3.772], ["Al", 5.355, 9.634, 4.463], ["Al", 5.351, 4.762, 4.446], ["Al", 1.109, 1.241, 5.214], ["Al", 1.11, 6.094, 5.219], ["Cu", 7.476, 4.849, 5.843], ["Al", 6.72, 7.286, 5.87], ["Cu", 7.472, 9.723, 5.871], ["Al", 6.705, 12.156, 5.852], ["Cu", 3.23, 9.727, 5.889], ["Al", 3.995, 2.404, 5.896], ["Cu", 3.23, 4.838, 5.892], ["Al", 3.998, 7.278, 5.882], ["Al", 1.107, 8.46, 6.5], ["Al", 1.107, 3.574, 6.524], ["Al", 5.352, 4.925, 7.276], ["Al", 5.358, 9.81, 7.306], ["Cu", 7.48, 13.412, 7.912], ["Al", 8.262, 10.999, 7.937], ["Al", 8.24, 6.122, 7.952], ["Cu", 7.484, 8.514, 7.97], ["Cu", 3.213, 8.537, 7.965], ["Al", 2.444, 6.09, 7.968], ["Cu", 3.237, 3.642, 7.999], ["Al", 2.458, 10.976, 8.014], ["Al", 5.35, 7.283, 8.549], ["Al", 5.347, 12.148, 8.619], ["Al", 1.12, 3.767, 9.299], ["Al", 1.077, 8.601, 9.339], ["Al", 6.592, 4.938, 9.863], ["Al", 6.762, 9.822, 9.911], ["Al", 3.976, 9.734, 10.053], ["Cu", 7.44, 12.238, 10.06], ["Cu", 3.171, 7.296, 10.067], ["Al", 3.898, 4.884, 10.097], ["Cu", 3.249, 2.442, 10.168], ["Cu", 7.468, 7.337, 10.239], ["Al", 1.129, 1.225, 10.705], ["Al", 1.086, 6.256, 10.917], ["Al", 5.244, 6.993, 11.258], ["Al", 5.443, 11.678, 11.402], ["Al", 0.334, 3.907, 11.839], ["Al", 8.329, 13.531, 11.895], ["Al", 2.796, 8.445, 12.168], ["Cu", 6.404, 8.981, 12.191], ["Cu", 3.125, 10.892, 12.333], ["Al", 3.262, 3.551, 12.413], ["Cu", 3.31, 6.052, 12.501], ["Al", 7.568, 6.531, 12.75], ["N", 7.214, 4.749, 13.028], ["Al", 7.451, 10.972, 13.256], ["Al", 5.357, 4.88, 13.441], ["Cu", 1.091, 7.342, 13.612], ["Cu", 1.207, 2.515, 13.681], ["Cu", 5.262, 7.349, 13.702], ["Cu", 5.176, 12.146, 13.754], ["Al", 4.645, 9.741, 13.896], ["Al", 1.74, 4.982, 14.044], ["Al", 1.797, 9.885, 14.125], ["Al", 7.459, 13.432, 14.574], ["Al", 7.405, 8.544, 14.589], ["Al", 3.16, 7.265, 15.112], ["Al", 3.167, 2.388, 15.293], ["Cu", 5.267, 3.702, 15.832], ["Cu", 1.017, 8.487, 15.924], ["Al", 6.007, 10.993, 15.91], ["Al", 5.993, 6.126, 15.911], ["Cu", 1.031, 3.64, 15.951], ["Al", 0.194, 6.115, 15.96], ["Cu", 5.238, 8.501, 15.938], ["Al", 0.196, 1.272, 15.999], ["Al", 3.142, 4.985, 16.6], ["Al", 3.13, 9.787, 16.618], ["Al", 7.366, 13.334, 17.365], ["Al", 7.368, 8.45, 17.384], ["Al", 4.501, 12.169, 17.979], ["Cu", 1.006, 4.847, 18.024], ["Al", 1.792, 7.275, 18.019], ["Cu", 1.017, 9.703, 18.03], ["Cu", 5.251, 4.832, 18.001], ["Al", 1.793, 2.395, 18.025], ["Cu", 5.247, 9.724, 18.007], ["Al", 4.492, 7.271, 18.014], ["Al", 7.374, 6.092, 18.678], ["Al", 7.369, 10.984, 18.682], ["Al", 3.129, 9.636, 19.446], ["Al", 3.133, 4.769, 19.429], ["Cu", 5.245, 10.895, 20.094], ["Al", 6.019, 8.454, 20.106], ["Cu", 5.256, 6.014, 20.098], ["Al", 6.023, 3.577, 20.1], ["Cu", 1.008, 1.142, 20.109], ["Al", 0.237, 8.449, 20.109], ["Cu", 1.007, 6.015, 20.107], ["Al", 0.238, 3.576, 20.109], ["Al", 3.132, 7.257, 20.787], ["Al", 3.129, 2.397, 20.786]], "upper_crystal": {"fills_the_heights_above_A": 21.143, "vectors_A": [[0.0, -4.8752, 0.0], [8.4873, 0.0, 0.0], [-4.2436, 1.1814, 2.089]], "atoms_A": [["Cu", 5.252, 9.703, 18.009], ["Cu", 5.252, 10.884, 20.098], ["Al", 7.373, 6.089, 18.675], ["Al", 3.13, 9.623, 19.433], ["Al", 4.481, 7.265, 18.009], ["Al", 6.022, 8.446, 20.098]]}}, "notes_on_the_results": {"doubts": ["Its disturbed atoms lie in separate layers, or spread over more than 9 Å, so it may include a fault beside the named boundary, and its values are those of the whole.", "Few or none of the search's random starts led straight to this form, so a lower one may well exist."]}, "run_times": ["r²SCAN relaxation between two leads, in our DFT code (179 atoms): 13 s on one H200.", "r²SCAN relaxation of a bicrystal and its third vector, in our DFT code, 2 runs (138 to 139 atoms): 59 to 107 s each on 32 vCPUs (AMD EPYC, AMD EPYC 9755).", "r²SCAN relaxation between two leads, in our DFT code (180 atoms): 17 s on one H100.", "r²SCAN transmission in our DFT code, 2 runs (275 to 276 atoms): 292 to 390 s each on one H100.", "PBEsol transmission in our DFT code, 2 runs (275 to 276 atoms): 262 to 323 s each on one H100.", "LAK transmission in our DFT code, 2 runs (275 to 276 atoms): 327 to 427 s each on one H100."]}